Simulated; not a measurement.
{"formula": "Al2S3", "space_group": "C2/m", "property": "relaxed structure and formation energy", "method": {"name": "r²SCAN", "program": "dft", "known_error": "On compounds other than oxides and halides in our tests, it missed measured formation enthalpies by 0.06 eV per atom and volumes by 1.6% on average. Its competing phases and elements may have used any of our builds. Put on one zero, their energies agreed within 0.13 meV per atom in nine of ten, but about one magnetic run in fifty ended in another state."}, "notes": ["A learned potential took the relaxation's first steps, and DFT finished it. No distortion of lower symmetry was looked for, except any that an order of spins or orbitals brings, so the crystal may be unstable against one.", "The hull is built from a list of measured and predicted phases of these elements, in the same method. Most of those were relaxed by a learned potential and then loosely by DFT, which in a few left the potential's cell as it was.", "A label such as Al1 counts that element's sites, in the structure's order.", "The formation energy is relative to fcc Al and orthorhombic S₈.", "The gap in r²SCAN is typically 20 to 30% too narrow, by our tests."], "values": {"formation_energy_eV_per_atom": -1.19, "energy_above_hull_meV_per_atom": 54, "cohesive_energy_eV_per_atom": 4.4, "band_gap_eV": 2.05, "gap_is_direct": false, "least_direct_gap_eV": 2.35, "density_g_per_cm3": 2.77, "volume_Å3_per_atom": 18.0, "magnetic_order": "none", "dimensions_of_bonding": 3, "is_polar": false, "nearest_neighbours_Å": {"Al–S": 2.35}, "neighbours": {"Al1": "6 S (4 at 2.36 and 2 at 2.56 Å) [AlS₆ octahedron, angles 87 to 93°]", "Al2": "6 S (2 at 2.40 and 4 at 2.46 Å) [AlS₆ octahedron, angles 85 to 95°]", "Al3": "6 S (2 at 2.35, 2 at 2.36 and 2 at 2.55 Å) [AlS₆ octahedron, angles 82 to 93°]", "S1": "4 Al (2 at 2.36, 1 at 2.40 and 1 at 2.56 Å)", "S2": "4 Al at 2.35 to 2.55 Å"}, "shortest_distances_of_other_pairs_Å": {"Al–Al": 3.25}, "lowest_mixture_of_other_formulas": [{"formula": "Al11S16", "space_group": "P-4m2", "share_of_atoms": 0.982, "formation_energy_eV_per_atom": -1.198, "structure_is_by_analogy": true}, {"formula": "S", "share_of_atoms": 0.018}], "energy_above_that_mixture_meV_per_atom": -13}, "measured": ["Measured on Al2S3 (wurtzite): band gap 4.1 eV (298 K).", "Measured on Al2S3 (α, P61): band gap 4.1 eV (300 K).", "Measured on Al2S3 (P61): band gap 4.1 eV.", "Measured on Al2S3 (P61): cohesive energy 4.59 eV per atom (heats of formation).", "Measured on Al2S3 (wurtzite, P63mc): density 2.55 g/cm³.", "Measured on Al2S3 (wurtzite): density 2550 kg/m³.", "Measured on Al2S3 (P61): formation enthalpy -172.9 kcal/mol (298 K, combustion microbomb calorimetry)."], "structure": {"cell": {"a": 6.029, "b": 10.427, "c": 6.093, "beta": 109.97}, "sites": [["Al", "2a", 0, 0, 0], ["Al", "2d", 0, 0.5, 0.5], ["Al", "4g", 0, 0.3442, 0], ["S", "4i", 0.2619, 0, 0.7453], ["S", "8j", 0.2472, 0.3403, 0.7729]], "relaxed_in": "r²SCAN", "before_relaxation": {"source": "a calculated one from the Alexandria database", "space_group": "C2/m", "cell": {"a": 6.059, "b": 10.503, "c": 6.137, "beta": 110.08}, "sites": [["Al", "2a", 0, 0, 0], ["Al", "2d", 0, 0.5, 0.5], ["Al", "4g", 0, 0.3453, 0], ["S", "4i", 0.2609, 0, 0.7441], ["S", "8j", 0.2468, 0.3404, 0.7739]]}}, "notes_on_the_results": {"notes": ["Through their 6 S, Al1 and Al3 each share edges with 8 Al, and corners with 2 Al (Al–S–Al 171 to 179°). Through its 6 S, Al2 shares edges with 6 Al, and corners with 6 Al (Al–S–Al 171 to 179°).", "The crystal lies 54 meV per atom above another structure of this formula, one from the Materials Project in space group I4_1/amd. That structure has a formation energy of −1.244 eV per atom and 18.6 Å³ per atom, and is listed with 40 atoms in its primitive cell. On its own mesh of k-points, that structure's gap is 2.1 eV in r²SCAN. The Materials Project or the COD lists a sample in that space group.", "No moments survive from a start with parallel spins.", "The band gap is indirect, from a point near k = (0, 0.44, 0) to the zone-boundary point k = (0.5, 0.5, −0.5). The least direct gap lies at a point near k = (0.38, 1, −0.38). Here k is in the reciprocal axes of the conventional cell."]}, "run_times": {"relaxation_and_ground_state": ["The learned potential PET-MAD, first guess at the structure, which DFT may not use (10 atoms): 10 s on 4 vCPUs (AMD EPYC).", "r²SCAN single point, 2 runs (10 atoms): 11 s (60 k-points, spin-polarised) and 13 s (6×6×6 k-mesh) on 4 vCPUs (Intel Xeon).", "r²SCAN relaxation (10 atoms, 60 k-points, 5 steps): 11 s on 4 vCPUs (Intel Xeon).", "r²SCAN single point with band energies (10 atoms, 60 k-points, bands at 115 k-points): 3 s on 16 vCPUs (AMD EPYC).", "r²SCAN single point with band energies, 2 runs (10 atoms, 60 k-points): 14 s (bands at 43 k-points) and 15 s (bands at 15 k-points) on 4 vCPUs (Intel Xeon).", "Together these used 5.7 vCPU-minutes."]}}